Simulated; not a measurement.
{"formula": "Ca6IrSb2", "space_group": "P-62m", "property": "magnetic ground state among collinear orders", "method": {"name": "r²SCAN+rVV10", "program": "dft", "known_error": "On metals with no moment on V to Ni or in an f shell in our tests, it told rightly whether a magnet has a net moment or is an antiferromagnet in 4 of 7, gave moments to 7 of 18 that have no magnetic order, and made weak magnets' moments several times too large. Its competing phases and elements may have used any of our builds. Put on one zero, their energies agreed within 0.13 meV per atom in nine of ten, but about one magnetic run in fifty ended in another state."}, "notes": ["The moments are spins alone, and a site's is that within a sphere whose radius is about 0.4 of its atom's shortest bond.", "A label such as Ca1 counts that element's sites, in the structure's order.", "The values with spin–orbit coupling rest on a further run, with no atom moved and the spins started along c. All the others leave it out.", "r²SCAN+rVV10 can give a metal moments that are too large, or that the real one lacks, and can choose the wrong order."], "caution": "Some of these results are doubtful; see the notes after them.", "structure": {"cell": {"a": 8.153, "c": 4.5}, "sites": [["Ca", "3f", 0.3981, 0, 0], ["Ca", "3g", 0.7601, 0, 0.5], ["Ir", "1a", 0, 0, 0], ["Sb", "2d", "1/3", "2/3", 0.5]], "relaxed_in": "r²SCAN+rVV10", "starting_structure": "a calculated one from the Alexandria database"}, "values": {"magnetic_order": "antiferromagnetic", "kind_of_order_is_decided_in_this_method": true, "net_moment_μB_per_formula_unit": 0.0, "site_moments_μB": {"Ca1": [0.08, -0.08], "Ir": [0.27, -0.27]}, "with_spin_orbit": {"sizes_of_spin_moments_μB": {"Ir": 0.25}}, "without_it_on_the_same_k_points": {"sizes_of_spin_moments_μB": {"Ir": 0.26}}, "list_of_orders": [{"order": "the ground state's order (spins opposed in all of the Ir–Ir pairs at 4.49 Å and none at 8.16 Å)", "energy_meV_per_magnetic_atom": -12.7}, {"order": "spins opposed in all of the Ir–Ir pairs at 4.49 Å and 2/3 at 8.16 Å", "energy_meV_per_magnetic_atom": -3.3}, {"order": "parallel spins", "energy_meV_per_magnetic_atom": 0}, {"order": "spins opposed in none of the Ir–Ir pairs at 4.49 Å and 2/3 at 8.16 Å", "energy_meV_per_magnetic_atom": 8.0}]}, "ground_state": {"method": "r²SCAN+rVV10", "program": "dft", "energy_above_hull_meV_per_atom": 31}, "notes_on_the_results": {"notes": ["By their coarse meshes of k-points, the list's energies can be several meV off.", "Spins are opposed in all of the Ir–Ir pairs at 4.50 Å. The spins form alternating (001) layers, 4.5 Å apart.", "This is the lowest state found from five collinear starts. The list's distances and energies, per Ir, are from rougher runs with fewer k-points, on the structure relaxed from parallel spins. With the two compared states relaxed and with the full k-points, this state lies 10.6 meV per Ir below parallel spins. The list leaves out the state without moments, which lies at +148.", "Spin–orbit coupling takes the ground state's density of states at the Fermi level from 0.42 to 0.32 per eV per atom."]}}